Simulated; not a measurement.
{"formula": "CoBr2", "space_group": "P-3m1", "property": "orbital make-up of the electronic states", "method": {"name": "r²SCAN+U+rVV10 (U = 2.3 eV on Co), with Löwdin's projections of the states", "program": "our DFT code", "known_error": "In our tests on eleven compounds of Cr to Ni, VASP's U, which acts on other orbitals than our DFT code's, gave the d states 1 to 9 points more of the valence edge, in one made the lowest empty state another band's, and moved the d states' centre up by up to 0.4 eV and the anion's p down by up to 0.6 in the five where those were compared, while another choice of orbitals often changes a share by 10 to 60% of itself."}, "notes": ["Our DFT code projects the states on free atoms' orbitals, made orthogonal by Löwdin's method, and our own script averages over energy, so counts and shares are approximate.", "A shell's centre is the mean energy of the middle 80% of its filled states, over all its element's atoms, and its marks are the means around their 10% and 90% points. Its count includes its share of the bonds, so a formally empty shell has one too.", "Energies are from the valence-band top, and states are counted down to −12 eV, or −17 for Br 4p. A shell may have gaps between its marks, so its centre is a mean and needn't be a level. Weight in a distant band can pull a mark far out, and the centre too.", "The U lowers the filled states of the shell that it acts on and raises the empty ones, so these figures depend on its size.", "The shares of the highest filled and the lowest empty state are means over any states that are degenerate with them. Those within 0.3 eV can differ, since a flatter band nearby can outweigh that state.", "The rest of the states lies in shells that aren't named, such as most elements' outer s, or in no orbital, as between the atoms. Most metals' empty p shells aren't projected on, so their neighbours' counts and shares take in part of that weight.", "These states are calculated without spin–orbit coupling, which would split Br 4p.", "The remaining notes are on the crystal's structure and ground state.", "In our tests on five chlorides and bromides, the gap in r²SCAN with a U was up to 1.5 eV too narrow.", "r²SCAN+U+rVV10 can choose the wrong magnetic order, or give one to a crystal that really has none."], "caution": "The crystal's structure or ground state is in some doubt; see the notes after the results.", "values": {"filled_shells": {"Co 3d": {"electrons_per_atom": 7.3, "centre_eV": -3.37, "lower_mark_eV": -5.0, "upper_mark_eV": -1.0}, "Br 4p": {"electrons_per_atom": 5.5, "centre_eV": -2.04, "lower_mark_eV": -4.2, "upper_mark_eV": -0.4}}, "shares_within_0.3_eV_of_the_valence_band_top_percent": {"Br 4p": 87, "Co 3d": 12, "the rest": 1}, "shares_within_0.3_eV_of_the_conduction_band_bottom_percent": {"Co 3d": 96, "Br 4p": 2, "the rest": 2}, "shares_of_the_highest_filled_state_percent": {"Br 4p": 87, "Co 3d": 13}, "shares_of_the_lowest_empty_state_percent": {"Co 3d": 97, "the rest": 3}}, "structure": {"cell": {"a": 3.745, "c": 6.101}, "sites": [["Co", "1a", 0, 0, 0], ["Br", "2d", "1/3", "2/3", 0.2356]], "relaxed_in": "r²SCAN+U+rVV10 (U = 2.3 eV on Co)", "starting_structure": "a calculated one from the Materials Project"}, "ground_state": {"method": "r²SCAN+U+rVV10", "program": "our DFT code", "energy_above_hull_meV_per_atom": 0, "magnetic_order": "antiferromagnetic"}, "notes_on_the_results": {"notes": ["The remaining notes are on the crystal's structure and ground state.", "The electrons with a U may settle in several states, and this is the lowest that a search found in this cell."]}, "run_times": {"this_property": ["Our DFT code, r²SCAN+U+rVV10 single point with density of states (6 atoms, 192 k-points, 1,445-point k-mesh for the density of states, spin-polarised): 13 s on 16 vCPUs (AMD EPYC)."]}}